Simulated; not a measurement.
{"formula": "Zr2NiCu3Al2", "space_group": "P3m1", "property": "orbital make-up of the electronic states", "method": {"name": "r²SCAN, with Löwdin's projections of the states", "program": "our DFT code", "known_error": "In our tests on 61 crystals, our DFT code and VASP agreed within 0.05 eV on a centre and 1 point on a share nine times in ten, but another choice of orbitals often changes a share by 10 to 60% of itself, and typically moves a centre by 0.1 eV, or by 0.3 for an early metal's d and 0.7 for a metal's p."}, "notes": ["Our DFT code projects the states on free atoms' orbitals, made orthogonal by Löwdin's method, and our own script averages over energy, so counts and shares are approximate.", "A shell's centre is the mean energy of the middle 80% of its filled states, over all its element's atoms, and its marks are the means around their 10% and 90% points. Its count includes its share of the bonds, so a formally empty shell has one too.", "Energies are from the Fermi level, and states are counted down to −12 eV, or −17 for Zr 4d and Al 3p. A shell may have gaps between its marks, so its centre is a mean and needn't be a level. Weight in a distant band can pull a mark far out, and the centre too.", "Densities of states are of both spins, and are converged to about 5%, except beside narrow peaks and in dips. Those at the Fermi level are averaged over about 0.1 eV, so beside a steep edge they take in its tail.", "The rest of the states lies in shells that aren't named, such as most elements' outer s, or in no orbital, as between the atoms. Most metals' empty p shells aren't projected on, so their neighbours' counts and shares take in part of that weight."], "structure": {"cell": {"a": 4.178, "c": 7.971}, "sites": [["Zr", "1a", 0, 0, 0], ["Zr", "1b", "1/3", "2/3", 0.4932], ["Ni", "1a", 0, 0, 0.3262], ["Cu", "1a", 0, 0, 0.6588], ["Cu", "1b", "1/3", "2/3", 0.1619], ["Cu", "1b", "1/3", "2/3", 0.8357], ["Al", "1c", "2/3", "1/3", 0.2558], ["Al", "1c", "2/3", "1/3", 0.7521]], "relaxed_in": "r²SCAN", "starting_structure": "a calculated one from the Open Quantum Materials Database"}, "values": {"filled_shells": {"Zr 4d": {"electrons_per_atom": 3.2, "centre_eV": -2.37, "lower_mark_eV": -5.4, "upper_mark_eV": -0.4}, "Ni 3d": {"electrons_per_atom": 8.8, "centre_eV": -2.18, "lower_mark_eV": -3.5, "upper_mark_eV": -1.2}, "Cu 3d": {"electrons_per_atom": 9.6, "centre_eV": -3.69, "lower_mark_eV": -4.6, "upper_mark_eV": -2.6}, "Al 3p": {"electrons_per_atom": 2.6, "centre_eV": -2.97, "lower_mark_eV": -5.9, "upper_mark_eV": -0.6}}, "states_at_the_fermi_level_per_eV_per_atom": 0.35, "mean_states_per_eV_per_atom_in_ranges_from_the_fermi_level": {"−1.5 to 0 eV": 0.59, "−0.3 to 0 eV": 0.48, "0 to 0.3 eV": 0.37, "0 to 1.5 eV": 0.32}, "shares_at_the_fermi_level_percent": {"Zr 4d": 46, "Al 3p": 20, "Ni 3d": 13, "Cu 3d": 11, "the rest": 11}, "states_at_the_fermi_level_per_eV_per_atom_of_its_element": {"Zr 4d": 0.65, "Ni 3d": 0.36, "Cu 3d": 0.1, "Al 3p": 0.28}}, "ground_state": {"method": "r²SCAN", "program": "our DFT code", "energy_above_hull_meV_per_atom": 14, "magnetic_order": "none"}, "notes_on_the_results": {"notes": ["Within 1.5 eV of the Fermi level the density of states, per eV and atom and averaged over about 0.1 eV, is highest (0.78) at −0.70 eV. Within 1.5 eV of the Fermi level it is lowest (0.22) at +1.00 eV."]}, "run_times": {"this_property": ["Our DFT code, r²SCAN single point with density of states (8 atoms, 500 k-points, 2,916-point k-mesh for the density of states): 30 s on 16 vCPUs (AMD EPYC)."]}}